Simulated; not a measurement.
{"formula": "CuSbSe2", "space_group": "Pnma", "property": "point defect", "of": {"defect": "interstitial Sb"}, "method": {"name": "r²SCAN+rVV10 supercell at one k-point, searched from several starting structures in PBEsol, corrected for its size, and set against HSE06's band edges", "program": "VASP 6.6.1, with our DFT code for the band edges and the permittivity, and pydefect 0.10.1 for the correction", "known_error": "This sort of defect wasn't checked systematically, but donors' levels deeper than 0.1 eV were 0.4 eV from measured ones on average, and anion vacancies' 0.6 eV; formation energies were 0.5 eV off for Schottky and Frenkel pairs, nearly all in halides, and a like calculation of neutral oxygen vacancies was 0.8 eV off."}, "notes": ["Charges from +3 to +1 were calculated, in a supercell of 64 atoms whose images lie 10.2 Å apart. There, at one mean-value k-point, away from Γ, VASP relaxed twelve defect structures with PBEsol, and then, with r²SCAN+rVV10, the best at each charge that the defect held. A relaxation stops, often at its first step in the second functional, once it is predicted to gain under 4 meV more in the first or 8 meV in the second, and that gain is counted. One that runs out of steps may have up to 50 meV left. The size correction (after Kumagai and Oba) uses a static permittivity of 16 to 55 by axis.", "Only its likeliest places were calculated, so a lower one may have been missed. Only the nearest neighbours are listed, so longer bonds may be left out.", "The remaining notes are on the crystal's structure and ground state.", "r²SCAN+rVV10 puts Cu's and Ag's filled d levels too high, so such a compound's gap is typically 0.6 to 1.1 eV too narrow, and can close."], "caution": "Some of these results are doubtful; see the notes after them.", "values": {"host_band_gap_eV": 1.21, "stable_charges": [3, 1], "further_charges_may_be_stable": true, "transition_levels": [{"charges": "+3/+1", "above_valence_band_eV": 0.49, "below_conduction_band_eV": 0.72}], "formation_energy_with_fermi_level_at_valence_band_top_eV": {"+3": 0.33, "+1": 1.3}, "formation_energy_with_fermi_level_in_mid_gap_eV": 1.91, "growth_for_these_energies": {"favours_the_defect": "most", "chemical_potentials_from_elements_at_0_K_eV": {"Sb": 0.0}, "in_equilibrium_with": ["elemental Sb"]}, "opposite_growth": {"chemical_potentials_from_elements_at_0_K_eV": {"Sb": -0.34}, "in_equilibrium_with": ["solid Cu₃Se₂ from the Materials Project", "solid Sb₂Se₃ from the Materials Project"], "adds_to_formation_energy_eV": 0.34}}, "structure": {"cell": {"a": 6.347, "b": 3.969, "c": 14.923}, "sites": [["Cu", "4c", 0.2462, 0.25, 0.1716], ["Sb", "4c", 0.2749, 0.25, 0.9404], ["Se", "4c", 0.1213, 0.25, 0.3236], ["Se", "4c", 0.3756, 0.25, 0.5972]], "relaxed_in": "r²SCAN+rVV10", "starting_structure": "a calculated one from the Materials Project"}, "ground_state": {"method": "r²SCAN+rVV10", "program": "our DFT code", "energy_above_hull_meV_per_atom": 0, "magnetic_order": "none"}, "notes_on_the_results": {"notes": ["Aligned by the mean electrostatic potential, HSE06's valence-band top lies 0.41 eV below r²SCAN+rVV10's, and its conduction-band bottom 0.09 eV above r²SCAN+rVV10's, whose gap is 0.70 eV with the supercell's settings. These values leave out spin–orbit coupling, which narrows the ground state's gap by 0.04 eV. Unless it is said below, a deep level stays put while those edges move, so its depth changes by that edge's shift.", "The level (+3/+1) takes more than one electron at once, and there the charge +2 lies at most 0.49 eV higher (which is what a free hole adds to the charge of +1), so the size of any negative U isn't known.", "At a charge of +3, it has 4 Cu at 2.67 to 3.07 Å and 6 Se at 2.81 to 3.12 Å. At a charge of +1, it has 5 Se at 2.62 to 3.19 Å, 4 Cu at 2.75 to 3.13 Å and 1 Sb at 2.82 Å, and one Se atom has moved 0.9 Å away from it.", "No run was made at a negative charge, since the search stops where PBEsol shows no level of the defect's own for more electrons, so such a state isn't ruled out. The search stops at a charge of +3, though the defect has more electrons to lose. So a level may be missing, and the formation energy too high where the Fermi level is low.", "No charge more negative than +1 was calculated. The defect may rearrange again to take more carriers, so which of those are stable isn't known.", "These numbers aren't settled, and are only for information. With the Fermi level at the valence-band top, the formation energy came out at 2.50 eV at a charge of 0. Counted from the valence-band top, the runs put the level (+1/0) at 1.20 eV."]}, "run_times": {"this_property": ["Our DFT code, r²SCAN single point, 2 runs (16 atoms): 11 s (24 k-points) and 31 s (112 k-points) on 4 vCPUs (AMD EPYC).", "Our DFT code, r²SCAN single point with band energies, 3 runs (16 atoms, 72 k-points): from 9 s (bands at 32 k-points) to 17 s (bands at 95 k-points) on 16 vCPUs (AMD EPYC), summing to 36 s.", "Our DFT code, r²SCAN single point with band energies, 2 runs (16 atoms): 22 s (72 k-points, bands at 6 k-points) and 24 s (64 k-points, bands at 4 k-points) on 4 vCPUs (AMD EPYC).", "Our DFT code, HSE06 single point with band energies (16 atoms, 64 k-points, bands at 3 k-points): 3.3 min on 32 vCPUs (AMD EPYC).", "Our DFT code, HSE06 single point (16 atoms, 64 k-points): 2.2 min on 32 vCPUs (AMD EPYC).", "Our DFT code, r²SCAN DFPT Γ-point phonons, permittivity and Born charges with their ground state (16 atoms, 72 k-points, 200-point k-mesh for the density and further k-points of its own for the field's response): 6.0 min on 16 vCPUs (AMD EPYC).", "pydefect, finite-size charge corrections, 14 runs: 2 to 3 s each on 4 vCPUs (AMD EPYC), summing to 33 s.", "Its runs, timed or not, include those on the perfect crystal, and any on an element, but not those behind its hull of competing phases."]}}